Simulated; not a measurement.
{"formula": "Nb4ZnB", "space_group": "P4/mcc", "property": "plasma frequency and Fermi velocity", "method": {"name": "r²SCAN", "program": "The DFT code and BoltzTraP2 26.3.1", "known_error": "In our tests on 28 metals, its plasma frequencies missed the measured ones by 13% in the median and were mostly too high, most of all in the magnets Fe and FeSn, at 1.7 and 2.6 times the measured."}, "notes": ["BoltzTraP2 interpolated the bands from 729 irreducible k-points. The sums over the Fermi surface are at 300 K, without spin–orbit coupling. The plasma frequency is Drude's, unscreened. All electrons are taken to have one mean free path λ, which isn't calculated. Correlations that make electrons heavier are left out."], "values": {"plasma_frequency_eV": 3.36, "rms_fermi_velocity_1e5_m_per_s": 3.03, "resistivity_times_mean_free_path_1e-16_ohm_m2": 14.7, "lowest_plasma_frequency_eV": 3.12, "highest_plasma_frequency_eV": 3.8, "resistivity_times_mean_free_path_along_best_axis_1e-16_ohm_m2": 11.6, "resistivity_times_mean_free_path_along_worst_axis_1e-16_ohm_m2": 17.0}, "structure": {"cell": {"a": 6.026, "c": 5.042}, "sites": [["Nb", "8m", 0.1823, 0.3635, 0], ["Zn", "2a", 0, 0, 0.25], ["B", "2c", 0.5, 0.5, 0.25]], "relaxed_in": "r²SCAN", "starting_structure": "a calculated one from the Alexandria database"}, "ground_state": {"method": "r²SCAN", "program": "dft", "energy_above_hull_meV_per_atom": 51, "magnetic_order": "none"}, "notes_on_the_results": {"notes": ["The plasma frequency is 3.12 eV in the ab plane and 3.80 along c, with a root mean square of 3.36. On their own k-mesh, these sums have 0.72 states per eV and atom at the Fermi level.", "The resistivity times λ is 17.0 × 10⁻¹⁶ Ω m² in the ab plane and 11.6 along c, with a harmonic mean of 14.7."]}, "run_times": {"this_property": ["r²SCAN single point with band energies (12 atoms, 250 k-points, bands at 54 k-points): 16 s on 4 vCPUs (AMD EPYC).", "r²SCAN single point with band energies, 6 runs (12 atoms, 250 k-points): from 9 s (bands at 320 k-points) to 18 s (bands at 729 k-points) on 16 vCPUs (AMD EPYC), summing to 76 s.", "BoltzTraP2, band interpolation and Boltzmann transport, 4 runs (12 atoms, 6 bands): from 3 s (54 irreducible k-points) to 7 s (729 irreducible k-points) on 4 vCPUs (AMD EPYC), summing to 16 s.", "Together these used 22 vCPU-minutes."]}}